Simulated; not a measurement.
{"formula": "Ag2InF6", "space_group": "P2_1/c", "property": "magnetic moments under pressure", "method": {"name": "r²SCAN, from cells of slightly less and more volume with the shape and atoms relaxed, at 0 K", "program": "dft", "known_error": "In our tests of r²SCAN on three strongly magnetic metals, the net moment's fall with pressure was within 12% of the measured one in two of them, but three times too small in YFe₂, and in 29 crystals whose d ln m/d ln V was 1 or more, another meta-GGA found no magnetic order in half, and typically differed by a factor of two in the rest."}, "notes": ["The remaining notes are on the crystal's structure and ground state.", "Without a U, r²SCAN can turn an insulating oxide or halide with moments into a metal.", "r²SCAN can give a metal moments that are too large, or that the real one lacks, and can choose the wrong order."], "caution": "Some of these results are doubtful; see the notes after them.", "structure": {"cell": {"a": 5.787, "b": 5.429, "c": 10.761, "beta": 121.48}, "sites": [["Ag", "4e", 0.3223, 0.0689, 0.8053], ["In", "2a", 0, 0, 0], ["F", "4e", 0.0133, 0.1454, 0.1866], ["F", "4e", 0.2806, 0.7638, 0.6327], ["F", "4e", 0.3425, 0.1918, 0.0429]], "relaxed_in": "r²SCAN", "starting_structure": "a calculated one from the Alexandria database"}, "values": {"log_moment_slope_with_log_volume": -0.06, "hydrostatic_bulk_modulus_GPa": 22.8}, "ground_state": {"method": "r²SCAN", "program": "dft", "energy_above_hull_meV_per_atom": 59, "magnetic_order": "ferromagnetic", "kind_of_order_is_decided_in_this_method": false}, "notes_on_the_results": {"notes": ["With 2% less and more volume (steps of 0.02 in ln V), and the shape and atoms relaxed, in the same magnetic order, the pressure changes by +0.39 and −0.52 GPa, which is a bulk modulus of 22.8 GPa. Each 1% of volume changes a by 0.23%, b by −0.11% and c by 1.15%, and the angles too.", "The integral of the spin density's size, which is 0.12 μB per atom, changes by +0.08% when squeezed and by −0.17% when stretched, so d ln m/d ln V is −0.06. The net moment doesn't change.", "Its elastic constants give a hydrostatic bulk modulus of 20.8 GPa instead, so the modulus and any slopes are rough.", "The remaining notes are on the crystal's structure and ground state.", "Another structure of this formula, one from Alexandria in space group P4_2/mnm, lies 32 meV per atom below the crystal.", "The magnetic order is undecided, since the lowest states are too close to rank with confidence."]}, "run_times": {"this_property": ["r²SCAN relaxation in a fixed cell, 9 runs (18 atoms, 336 k-points, spin-polarised): from 33 s (2 steps) to 1.9 min (5 steps) on 16 vCPUs, summing to 8.6 min."]}}